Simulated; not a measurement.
{"formula": "SrCa8Sb6", "space_group": "R-3", "property": "effective masses", "method": {"name": "r²SCAN+rVV10 without spin–orbit coupling or phonons, as the bare bands' conductivity masses, averaged over each edge's carriers at 300 K", "program": "The DFT code and BoltzTraP2 26.3.1", "known_error": "In our tests against HSE06 with spin–orbit coupling, r²SCAN's mean masses were 8% off for the electrons of 12 semiconductors and 13% off for the holes of nine, which were mostly too light."}, "notes": ["A carrier's mass is the harmonic mean over directions.", "The distance to the next band is the least at one k-point, among the states within 0.1 eV of the edge.", "Spin–orbit coupling on its heavy atoms can change the masses markedly.", "Coordinates of k are in the reciprocal axes of the conventional cell.", "The remaining notes are on the crystal's structure and ground state.", "The gap in r²SCAN+rVV10 is typically 20 to 30% too narrow, by our tests."], "values": {"electron_mass_mₑ": 0.73, "electron_masses_by_direction_mₑ": {"in the ab plane": 0.7, "along c": 0.81}, "electron_density_of_states_mass_mₑ": 1.7, "effective_density_of_conduction_states_at_300_K_per_cm3": 5.6e+19, "conduction_bottom_at": "zone-boundary point k = (0, 0.5, 1)", "distance_to_the_next_conduction_band_eV": 0.14, "hole_mass_mₑ": 0.51, "hole_masses_by_direction_mₑ": {"in the ab plane": 1.4, "along c": 0.22}, "hole_density_of_states_mass_mₑ": 0.73, "effective_density_of_valence_states_at_300_K_per_cm3": 1.6e+19, "valence_top_at": "Γ", "distance_to_the_next_valence_band_eV": 0.48}, "structure": {"cell": {"a": 8.846, "c": 22.796}, "sites": [["Sr", "3a", 0, 0, 0], ["Ca", "6c", 0, 0, 0.3331], ["Ca", "18f", 0.0011, 0.3322, 0.1151], ["Sb", "18f", 0.0009, 0.3378, 0.924]], "relaxed_in": "r²SCAN+rVV10", "starting_structure": "a calculated one from the Alexandria database"}, "ground_state": {"method": "r²SCAN+rVV10", "program": "dft", "energy_above_hull_meV_per_atom": 25, "magnetic_order": "none"}, "run_times": {"this_property": ["r²SCAN+rVV10 single point with band energies, 6 runs (15 atoms, 25 k-points): from 15 s (bands at 23 k-points) to 63 s (bands at 320 k-points) on 16 vCPUs (AMD EPYC), summing to 4.2 min.", "BoltzTraP2, band interpolation and Boltzmann transport (15 atoms, 4 bands, 694 irreducible k-points): 15 s on 4 vCPUs (Intel Xeon).", "Together these used 67 vCPU-minutes."]}}